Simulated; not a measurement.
{"formula": "CuFeS2", "space_group": "I-42d", "property": "the electronic and static permittivities, Born charges and optical vibrations at Γ", "method": {"name": "the dielectric response, starting from the crystal as relaxed in r²SCAN+D3", "program": "our DFT code", "run_in": "PBEsol+U", "as_run": ["Perturbation theory here doesn't take r²SCAN+D3 with spin, so the crystal was relaxed again in PBEsol+U, with a U of 3.5 eV on Fe. Its cell is then 0.5% larger, and its gap on the k-mesh is 0.71 eV."], "in_general": "Perturbation theory gives the electronic permittivity and Born charges, without dispersion corrections. Where it can't take the ground state's functional, the crystal is relaxed in another. Harmonic vibrations give the ions' part. Against measurements, r²SCAN's electronic permittivity was typically 5% off (HSE06's 2%), at worst 31% high or 66% low, and the top frequency 3%. Across 120 crystals, r²SCAN's static permittivity was typically 4% off below 20, and 21% above. Our DFT code gives the electrons' response and force constants. A repeat uses VASP. Our own scripts take slopes where VASP gives only forces or Berry phases, impose symmetry and sum rules, find the modes, and apply Gonze and Lee's formulas.", "caveats": ["In our tests on other crystals, without a U, PBEsol's electronic permittivity was typically 10% above measurement, and more at narrow gaps."]}, "notes": ["Our DFT code calculated the response to a field and the vibrations at Γ by perturbation theory in PBEsol+U, for the relaxed crystal, in its magnetic order."], "caution": "Some of these results are doubtful; see the notes after them.", "values": {"electronic_permittivity": 18.47, "static_permittivity": 21.1, "refractive_index": 4.297, "birefringence": 0.061, "lowest_optical_vibration_at_Γ_in_cm⁻¹": 80, "highest_vibration_at_Γ_without_the_longitudinal_shift_in_cm⁻¹": 352, "highest_vibration_at_Γ_with_the_longitudinal_shift_in_cm⁻¹": 372}, "structure": {"cell": {"a": 5.232, "c": 10.329}, "sites": [["Cu", "4a", 0, 0, 0], ["Fe", "4b", 0, 0, 0.5], ["S", "8d", 0.2544, 0.25, 0.125]], "relaxed_in": "r²SCAN+D3", "starting_structure": "a measured one from the Crystallography Open Database"}, "notes_on_the_results": {"notes": ["Perturbation theory here doesn't take r²SCAN+D3 with spin, so the crystal was relaxed again in PBEsol+U, with a U of 3.5 eV on Fe. Its cell is then 0.5% larger, and its gap on the k-mesh is 0.71 eV. In our tests on other crystals, without a U, PBEsol's electronic permittivity was typically 10% above measurement, and more at narrow gaps.", "Electronic permittivity ε∞, with the ions held: 18.64 in the plane of a and b and 18.12 along c, with a mean of 18.47. Well below the gap and above the vibrations, the mean gives a refractive index of 4.297, and the birefringence is 0.061, with the lower index for a field along c.", "Born charges in e, as means over directions: Cu +0.55, Fe +2.85, S −1.70 (principal values −3.02, −1.62 and −0.47).", "Static permittivity, with the ions free and the cell held: 21.3 in the plane of a and b and 20.8 along c, with a mean of 21.1. Of the 2.68 that the ions add to the mean, 0.83 comes from the vibration at 326 cm⁻¹ (kinetic energy 65% S and 32% Fe), 0.67 from that at 352 cm⁻¹ (73% S and 26% Fe) and 0.58 from that at 346 cm⁻¹ (69% S and 31% Fe). The lowest vibration that adds 0.1 or more is at 281 cm⁻¹ (72% S and 23% Cu), and adds 0.17. The polar vibrations' mean frequency, weighted by what each adds and taken over inverse squares, is 292 cm⁻¹. That leaves out those under 100 cm⁻¹, which together add only 0.08.", "Optical vibrations at Γ, without the longitudinal shift, in cm⁻¹: 80* (×2), 93*, 98, 100* (×2), 188* (×2), 196, 281*, 285* (×2), 299, 302, 326* (×2), 327, 342, 346* (×2), 352*. Those marked * are infrared-active. The lowest one's kinetic energy is 70% Cu and 21% S, and the highest one's 73% S and 26% Fe. With the field that a long polar wave brings, the highest frequency in any direction is 372 cm⁻¹."], "on_the_method": {"caveats": ["D3's coefficients change steeply with this crystal's size, which may have given it a false cell, energy, modulus or magnetic order."]}}, "run_times": {"this_calculation": ["Our DFT code, PBEsol+U single point, 3 runs (8 atoms, spin-polarised): from 14 s (75 k-points) to 42 s (256 k-points) on 4 vCPUs (Intel Xeon), summing to 97 s.", "Our DFT code, PBEsol+U relaxation (8 atoms, 147 k-points, spin-polarised, 5 steps): 85 s on 4 vCPUs (Intel Xeon).", "Our DFT code, PBEsol+U single point with band energies (8 atoms, 245 k-points, bands at 128 k-points, spin-polarised): 12 s on 16 vCPUs (AMD EPYC).", "Our DFT code, PBEsol+U single point with band energies, 2 runs (8 atoms, 245 k-points, spin-polarised): 45 s (bands at 15 k-points) and 49 s (bands at 28 k-points) on 4 vCPUs (Intel Xeon).", "Our DFT code, PBEsol+U DFPT Γ-point phonons, permittivity and Born charges with their ground state (8 atoms, 245 k-points, 384-point k-mesh for the field's response in a reduced basis, spin-polarised): 9.4 min on 16 vCPUs (Intel Xeon).", "Together these used 2.9 vCPU-hours."]}}